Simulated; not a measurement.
{"formula": "CsRbRuO4", "space_group": "P2_1/m", "property": "orbital make-up of the electronic states", "method": {"name": "r²SCAN, with Löwdin's projections of the states", "program": "our DFT code", "known_error": "In our tests on 61 crystals, our DFT code and VASP agreed within 0.05 eV on a centre and 1 point on a share nine times in ten, but another choice of orbitals often changes a share by 10 to 60% of itself, and typically moves a centre by 0.1 eV, or by 0.3 for an early metal's d and 0.7 for a metal's p."}, "notes": ["Our DFT code projects the states on free atoms' orbitals, made orthogonal by Löwdin's method, and our own script averages over energy, so counts and shares are approximate.", "A shell's centre is the mean energy of the middle 80% of its filled states, over all its element's atoms, and its marks are the means around their 10% and 90% points. Its count includes its share of the bonds, so a formally empty shell has one too.", "What a shell has below the lowest energy that is counted, as in the 2s bands of N, O and F, is left out, so its count can be short.", "Energies are from the valence-band top, and states are counted down to −12 eV, or −17 for Cs 5p and Rb 4p. A shell may have gaps between its marks, so its centre is a mean and needn't be a level. Weight in a distant band can pull a mark far out, and the centre too.", "The shares of the highest filled and the lowest empty state are means over any states that are degenerate with them. Those within 0.3 eV can differ, since a flatter band nearby can outweigh that state.", "The rest of the states lies in shells that aren't named, such as most elements' outer s, or in no orbital, as between the atoms. Most metals' empty p shells aren't projected on, so their neighbours' counts and shares take in part of that weight.", "The empty d shell of Cs isn't projected on, so the other atoms' shares take in part of that weight.", "These states are calculated without spin–orbit coupling, which would split Cs 5p and Rb 4p.", "The remaining notes are on the crystal's structure and ground state.", "r²SCAN can choose the wrong magnetic order, or give one to a crystal that really has none."], "caution": "The crystal's structure or ground state is in some doubt; see the notes after the results.", "structure": {"cell": {"a": 5.786, "b": 6.291, "c": 8.424, "beta": 106.17}, "sites": [["Cs", "2e", 0.1581, 0.25, 0.1243], ["Rb", "2e", 0.792, 0.25, 0.4852], ["Ru", "2e", 0.4006, 0.25, 0.7448], ["O", "2e", 0.3086, 0.25, 0.5219], ["O", "2e", 0.7188, 0.25, 0.8047], ["O", "4f", 0.276, 0.0172, 0.8038]], "relaxed_in": "r²SCAN", "starting_structure": "a calculated one from the Alexandria database"}, "values": {"filled_shells": {"Cs 5p": {"electrons_per_atom": 5.9, "centre_eV": -8.17, "lower_mark_eV": -8.5, "upper_mark_eV": -7.3}, "Rb 4p": {"electrons_per_atom": 6.0, "centre_eV": -10.63, "lower_mark_eV": -10.8, "upper_mark_eV": -10.5}, "Ru 4d": {"electrons_per_atom": 5.5, "centre_eV": -5.64, "lower_mark_eV": -6.5, "upper_mark_eV": -1.3}, "O 2p": {"electrons_per_atom": 4.8, "centre_eV": -3.66, "lower_mark_eV": -6.2, "upper_mark_eV": -1.7}}, "shares_within_0.3_eV_of_the_valence_band_top_percent": {"O 2p": 58, "Ru 4d": 38, "the rest": 4}, "shares_within_0.3_eV_of_the_conduction_band_bottom_percent": {"Ru 4d": 48, "O 2p": 47, "the rest": 5}, "shares_of_the_highest_filled_state_percent": {"O 2p": 59, "Ru 4d": 37, "the rest": 3}, "shares_of_the_lowest_empty_state_percent": {"Ru 4d": 48, "O 2p": 45, "the rest": 7}}, "ground_state": {"method": "r²SCAN", "program": "our DFT code", "energy_above_hull_meV_per_atom": 19, "magnetic_order": "antiferromagnetic"}, "notes_on_the_results": {"notes": ["The highest energy at which Cs 5p holds most of the states is −7.78 eV, and the next band begins 1.25 eV above that. The highest energy at which Rb 4p holds most of the states is −10.43 eV, and the next band begins 1.80 eV above that.", "The remaining notes are on the crystal's structure and ground state.", "Without a U, the gap in r²SCAN of a compound with moments on an open d shell can be several times too narrow.", "The ground state leaves out spin–orbit coupling, which is strong on Ru, and can change or remove the moments, and with them the order and any gap."]}, "run_times": {"this_property": ["Our DFT code, r²SCAN single point with density of states (28 atoms, 45 k-points, 350-point k-mesh for the density of states, spin-polarised): 12 min on 16 vCPUs (Intel Xeon)."]}}